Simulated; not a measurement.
{"material": "amorphous Ga₃₂Sn₃₀Zn₂₁Zr₁₇ oxide", "nominal_atomic_percent": {"Ga": 12.17, "O": 61.98, "Sn": 11.41, "Zn": 7.98, "Zr": 6.46}, "how_its_cells_were_made": "The learned potential PET-MAD-S 1.6 cooled 6 melts of about 100 atoms (starting temperature 3100 to 3800 K) at 68 to 84 K/ps, with its pressure corrected to DFT's, to 45% of their starting temperature, and then to 300 K in a few ps. VASP, in r²SCAN+rVV10 without spin, then relaxed each glass's atoms and volume at 0 K. Springs kept the hot anions from pairing. So fast a quench leaves more disorder than a real glass has, and the composition may really crystallise or unmix.", "cell": "Number 1 of 6. One cell's values scatter about the glass's.", "atoms_in_the_cell": {"Ga": 12, "O": 60, "Sn": 11, "Zn": 8, "Zr": 6}, "structure": {"method": "A learned potential's quench, last relaxed in r²SCAN+rVV10 by our DFT code.", "cubic_cell_side_angstrom": 10.506, "positions_angstrom": {"Ga": [[5.45, 3.3, 3.7], [0.89, 9.04, 10.39], [2.95, 10.17, 7.87], [3.86, 9.19, 1.9], [6.64, 7.58, 0.84], [4.46, 6.23, 2.52], [6.69, 0.57, 2.65], [6.84, 4.26, 0.91], [9.82, 7.52, 7.98], [10.2, 3.79, 8.76], [6.92, 0.36, 10.15], [9.2, 1.84, 0.34]], "O": [[4.02, 4.23, 7.17], [2.89, 3.26, 1.86], [9.06, 2.67, 4.46], [3.36, 1.49, 7.74], [3.98, 7.86, 3.32], [2.41, 8.52, 0.84], [10.23, 9.16, 7.18], [1.46, 3.97, 8.24], [6.7, 4.34, 4.55], [1.77, 4.47, 5.66], [8.91, 5.26, 5.38], [10.44, 9.96, 1.21], [1.42, 10.19, 8.97], [0.73, 4.83, 3.33], [7.71, 10.03, 3.78], [4.18, 4.9, 3.89], [4.85, 7.78, 0.99], [5.68, 3.01, 1.82], [2.87, 5.93, 1.66], [6.67, 4.51, 7.12], [5.51, 6.66, 8.82], [8.62, 0.52, 6.26], [2.67, 10.18, 3.04], [10.37, 7.35, 1.83], [6.15, 5.66, 2.09], [6.33, 2.0, 6.73], [7.76, 0.84, 1.21], [0.1, 2.04, 9.46], [7.93, 7.4, 7.84], [5.47, 1.39, 9.74], [2.52, 0.9, 0.7], [6.02, 6.94, 4.92], [6.83, 9.03, 10.05], [4.18, 9.08, 8.67], [3.66, 6.85, 6.45], [2.72, 6.07, 9.34], [10.36, 7.65, 9.76], [0.1, 10.12, 3.93], [5.08, 0.16, 1.72], [10.3, 2.11, 1.82], [6.44, 1.74, 4.01], [9.29, 5.39, 8.86], [0.83, 1.21, 6.53], [0.52, 4.56, 0.21], [1.44, 7.47, 4.42], [3.92, 2.53, 4.59], [9.25, 7.46, 4.33], [9.21, 2.89, 7.45], [2.73, 9.68, 6.04], [6.14, 4.12, 9.64], [5.99, 9.25, 6.55], [4.89, 10.2, 4.6], [8.53, 0.67, 9.32], [8.7, 5.19, 2.36], [3.55, 3.14, 9.86], [0.62, 6.55, 6.96], [7.6, 7.87, 2.34], [1.56, 1.88, 3.97], [7.63, 6.25, 0.07], [8.47, 3.56, 0.35]], "Sn": [[9.89, 0.66, 7.83], [4.26, 1.91, 0.87], [1.13, 0.72, 2.25], [7.25, 5.6, 8.67], [0.24, 5.97, 4.99], [3.16, 0.68, 4.71], [2.42, 3.82, 3.78], [8.02, 3.48, 5.95], [2.44, 5.57, 7.4], [2.48, 4.6, 0.23], [6.14, 8.42, 8.28]], "Zn": [[10.12, 1.21, 4.95], [3.71, 7.59, 9.9], [1.96, 2.73, 6.83], [5.17, 5.3, 5.85], [1.7, 7.3, 2.47], [0.8, 8.97, 5.55], [9.68, 3.6, 2.89], [2.0, 1.67, 9.46]], "Zr": [[5.19, 2.94, 8.18], [4.51, 8.22, 5.26], [9.64, 5.94, 0.6], [6.81, 0.36, 5.53], [7.64, 6.19, 3.82], [9.31, 8.87, 2.89]]}}, "density": {"method": "The volume that VASP's r²SCAN+rVV10 gave after the learned potential's quench.", "known_error": "It was 4% from the measured density (root mean square) in 45 oxide glasses and dense films.", "g_per_cm3": 5.98}, "thermal_conductivity": {"method": "Calculated by the harmonic theory of Allen and Feldman, in r²SCAN+rVV10 without spin, by our plane-wave PAW DFT code. That relaxed the cell's atoms again at its volume, to 0.003 eV/Å, and found its force constants by perturbation theory, at 500 eV and Γ. They were interpolated to 4×4×4 wavevectors, with the long-ranged forces of the Born charges. A mode's diffusivity sums its couplings to the others by the heat flux, and we gave that sum's delta function a Gaussian's standard deviation of 1.1 meV, which is four spacings of the lower half of the modes. The modes have Bose–Einstein statistics, and the structure is frozen at every temperature. Anharmonicity, the long free paths of sound waves, any electrons' heat and a film's interfaces are left out.", "known_error": "It usually reads low, and it failed its check on films. For about 55 bulk oxide glasses at room temperature, it gave a median 0.8 of the measured value, and 0.65 to 1.1 for eight in ten. About a quarter of those were measured as diffusivities, which we multiplied by our own heat capacities. For 19 oxide and nitride films the median was 0.8 too, but that range was 0.5 to 1.6, and it predicted the changes between one laboratory's films no better than assuming none. In–Zn and In–Ga–Zn oxides read 0.45 to 0.75, and no oxide of Hf or Zr could be checked. Other temperatures are nearly unchecked, and the cold values can be much lower still, as Si₃N₄'s was at 100 K.", "at_300_k_w_per_m_k": 0.927, "along_x_y_and_z_at_300_k_w_per_m_k": [0.923, 0.938, 0.921], "by_temperature_w_per_m_k": {"100 K": 0.494, "150 K": 0.672, "200 K": 0.79, "250 K": 0.871, "300 K": 0.927, "400 K": 0.996, "500 K": 1.03, "600 K": 1.06}}, "dielectric_response": {"method": "Perturbation theory in r²SCAN+rVV10 by our DFT code, on a shifted 2×2×2 mesh, with the ions' part from the harmonic modes at Γ. One soft mode can dominate that part in a cell.", "known_error": "These weren't themselves checked against measurements. In 356 oxide cells both constants were a median 2% above those of a method in VASP, whose static constant erred by about 25% against measured oxides. That one was 1.6 to 1.8 times too high for five of nine films with much La or Zr, and only 0.4 to 0.6 of the four highest measured constants, those of Nb₂O₅, SrTa₂O₆, LaLuO₃ and a bismuth borate.", "electronic_dielectric_constant": 4.19, "static_dielectric_constant": 16.9, "mean_born_charges_e": {"Ga": 3.11, "O": -2.18, "Sn": 4.09, "Zn": 2.24, "Zr": 5.13}}, "run_times": ["r²SCAN+rVV10 relaxation, perturbation theory with a field and Allen–Feldman sums in our DFT code (97 atoms): 601 s on 16 vCPUs (AMD EPYC)."]}